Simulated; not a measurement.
{"formula": "KNa2Ag2Br5", "space_group": "C2/m", "property": "effective masses", "method": {"name": "r²SCAN+rVV10 without spin–orbit coupling or phonons, as the bare bands' conductivity masses, averaged over each edge's carriers at 300 K", "program": "The DFT code and BoltzTraP2 26.3.1", "known_error": "In our tests against HSE06 with spin–orbit coupling, r²SCAN's mean masses were 8% off for the electrons of 12 semiconductors and 13% off for the holes of nine, which were mostly too light."}, "notes": ["A carrier's mass is the harmonic mean over directions.", "The distance to the next band is the least at one k-point, among the states within 0.1 eV of the edge.", "Coordinates of k are in the reciprocal axes of the conventional cell.", "The remaining notes are on the crystal's structure and ground state.", "r²SCAN+rVV10 puts Cu's and Ag's filled d levels too high, so such a compound's gap is typically 1 to 2 eV too narrow, and can close."], "structure": {"cell": {"a": 13.799, "b": 4.195, "c": 10.4, "beta": 119.04}, "sites": [["K", "2a", 0, 0, 0], ["Na", "4i", 0.4052, 0, 0.6006], ["Ag", "4i", 0.203, 0, 0.7921], ["Br", "2c", 0, 0, 0.5], ["Br", "4i", 0.2078, 0, 0.3124], ["Br", "4i", 0.3857, 0, 0.1119]], "relaxed_in": "r²SCAN+rVV10", "starting_structure": "a calculated one, made by putting other elements into a structure from the Materials Project or the Crystallography Open Database and relaxing it with the learned potential PET-OMat"}, "values": {"electron_mass_mₑ": 0.32, "electron_masses_by_direction_mₑ": {"along b": 0.3, "at 9° from c": 0.32, "at 9° from the normal to the bc plane": 0.34}, "electron_density_of_states_mass_mₑ": 0.31, "effective_density_of_conduction_states_at_300_K_per_cm3": 4.4e+18, "conduction_bottom_at": "Γ", "distance_to_the_next_conduction_band_eV": 1.81, "hole_mass_mₑ": 1.8, "hole_masses_by_direction_mₑ": {"at 11° from the normal to the ab plane": 1.2, "along b": 1.6, "at 11° from a": 5.9}, "hole_density_of_states_mass_mₑ": 5.5, "effective_density_of_valence_states_at_300_K_per_cm3": 3.2e+20, "valence_top_at": "zone-boundary point k = (1, 0, −0.5)", "distance_to_the_next_valence_band_eV": 0.0}, "ground_state": {"method": "r²SCAN+rVV10", "program": "dft", "energy_above_hull_meV_per_atom": 26, "magnetic_order": "none"}, "run_times": {"this_property": ["r²SCAN+rVV10 single point with band energies, 5 runs (10 atoms, 36 k-points): from 7 s (bands at 67 k-points) to 21 s (bands at 257 k-points) on 16 vCPUs, summing to 71 s.", "BoltzTraP2, band interpolation and Boltzmann transport (10 atoms, 4 bands, 580 irreducible k-points): 6 s on 4 vCPUs (AMD EPYC).", "Together these used 19 vCPU-minutes."]}}